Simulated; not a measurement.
{"formula": "Y2PtCu3", "space_group": "Pmm2", "property": "Bader charges", "method": {"name": "r²SCAN, with Bader's analysis of the density", "program": "our DFT code", "known_error": "In our tests on over 100 crystals, our DFT code's and VASP's mean charges of an element differed by 0.01 e in the median, and by about 0.3 e at most, in perchlorates, where our DFT code's match a calculation with all the electrons."}, "notes": ["Sites are numbered by element in the order of the structure's list, and are given only where an element's atoms differ by 0.05 e or more.", "A Bader charge is not an oxidation state: in a salt it's usually smaller, and in an alloy it also counts how the atoms share the space.", "Our own script averages the atoms' charges, and gives any maximum of the density on a bond between two like atoms of a non-metal or metalloid to those atoms.", "Electrons between the atoms, as in an electride, count as an atom's unless the density has a maximum there.", "The values leave out spin–orbit coupling."], "structure": {"cell": {"a": 3.61, "b": 4.243, "c": 7.345}, "sites": [["Y", "1a", 0, 0, 0], ["Y", "1b", 0, 0.5, 0.4857], ["Pt", "1c", 0.5, 0, 0.3291], ["Cu", "1c", 0.5, 0, 0.6724], ["Cu", "1d", 0.5, 0.5, 0.1456], ["Cu", "1d", 0.5, 0.5, 0.822]], "relaxed_in": "r²SCAN", "starting_structure": "a calculated one from the Alexandria database"}, "values": {"mean_charges_e": {"Y": 1.76, "Pt": -1.56, "Cu": -0.65}, "charges_of_unlike_sites_e": {"Cu1": -0.63, "Cu2": -0.54, "Cu3": -0.78}, "mean_basin_volumes_Å3": {"Y": 15.3, "Pt": 26.1, "Cu": 18.6}}, "ground_state": {"method": "r²SCAN", "program": "our DFT code", "energy_above_hull_meV_per_atom": 71, "magnetic_order": "none"}, "run_times": {"this_property": ["Our DFT code, r²SCAN single point with Bader charges (6 atoms, 792 k-points): 32 s on 4 vCPUs (AMD EPYC)."]}}